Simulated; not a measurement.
{"formula": "Na2CeTiSe4", "space_group": "P2/m", "property": "effective masses", "method": {"name": "r²SCAN without spin–orbit coupling or phonons, as the bare bands' conductivity masses, averaged over each edge's carriers at 300 K", "program": "The DFT code and BoltzTraP2 26.3.1", "known_error": "We have no test on magnets or on bands as narrow as its holes', whose masses depend strongly on the functional, and whose real carriers often hop as small polarons."}, "notes": ["A carrier's mass is the harmonic mean over directions.", "The distance to the next band is the least at one k-point, among the states within 0.1 eV of the edge.", "The moments are held in their order, which a real crystal may have lost at 300 K. Another order, even of nearly the same energy, can halve or double a heavy mass.", "Values are capped at 50 mₑ. A heavier mass is only rough, and the interpolation's noise can make it far too light.", "The magnetic cell is 4 times as large as the crystal's primitive cell. That folds the bands, so the next band can be the same one, brought from another wavevector.", "The remaining notes are on the crystal's structure and ground state.", "r²SCAN leaves the 4f electron of trivalent Ce at the Fermi level, which can make an insulator a metal. A partly filled 4f shell has several states in r²SCAN, and a calculation can end in one that is up to 0.1 eV per atom above the lowest.", "Beside the open 4f shell of trivalent Ce, Eu or Yb, the gap in r²SCAN usually opens at the 4f levels, and was 4 to 8 times too narrow in our tests on five oxides.", "r²SCAN can choose the wrong magnetic order, or give one to a crystal that really has none."], "caution": "Some of these results are doubtful; see the notes after them.", "structure": {"cell": {"a": 7.059, "b": 4.107, "c": 7.263, "beta": 108.71}, "sites": [["Na", "1a", 0, 0, 0], ["Na", "1e", 0.5, 0.5, 0], ["Ce", "1f", 0, 0.5, 0.5], ["Ti", "1g", 0.5, 0, 0.5], ["Se", "2m", 0.2729, 0, 0.7291], ["Se", "2n", 0.2808, 0.5, 0.2811]], "relaxed_in": "r²SCAN", "starting_structure": "a calculated one from the Alexandria database"}, "values": {"electron_mass_mₑ": 2.0, "electron_masses_by_direction_mₑ": {"at 15° from a": 1.3, "along b": 2.3, "at 15° from the normal to the ab plane": 3.4}, "electron_density_of_states_mass_mₑ": 2.4, "effective_density_of_conduction_states_at_300_K_per_cm3": 9.5e+19, "distance_to_the_next_conduction_band_of_its_spin_eV": 0.0, "hole_mass_mₑ": "over 50", "hole_masses_by_direction_mₑ": {"along b": "over 50", "at 5° from [10−1]": "over 50", "at 7° from [101]": "over 50"}, "hole_density_of_states_mass_mₑ": 26, "effective_density_of_valence_states_at_300_K_per_cm3": 3.3e+21, "distance_to_the_next_valence_band_of_its_spin_eV": 0.0}, "ground_state": {"method": "r²SCAN", "program": "dft", "energy_above_hull_meV_per_atom": 58, "magnetic_order": "antiferromagnetic"}, "notes_on_the_results": {"notes": ["Holes: 340 mₑ along b, 430 at 5° from [10−1] and 750 at 7° from [101], with a harmonic mean of 450. Their density-of-states mass, with all bands and valleys, is 25.9 mₑ. At the edge's own wavevector, the next band of its spin lies 0.01 eV lower. Among the states within 0.1 eV of the edge, that vertical distance falls to zero.", "HSE06 puts a band edge in another valley, so the masses may differ from these.", "The gap of these bands, 0.20 eV, is well under HSE06's, 1.52, but HSE06 can overstate the gaps of such compounds, so either may be the nearer.", "The real crystal may be a metal, without these band edges.", "The conduction band may be cerium's 4f, which r²SCAN misplaces.", "The remaining notes are on the crystal's structure and ground state.", "Against the structure on which the magnetic orders were first compared, the lowest one's relaxation strains the crystal by up to 1.7% and shifts atoms by up to 0.08 Å."]}, "run_times": {"this_property": ["r²SCAN single point with band energies, 5 runs (32 atoms, 60 k-points, spin-polarised): from 7.0 min (bands at 21 k-points) to 24 min (bands at 320 k-points) on 16 vCPUs, summing to 71 min.", "BoltzTraP2, band interpolation and Boltzmann transport (32 atoms, 16 bands, 399 irreducible k-points): 4 s on 4 vCPUs (AMD EPYC).", "Together these used 19 vCPU-hours."]}}